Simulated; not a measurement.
{"property": "migration barrier of a dopant or an impurity", "host": "Ga2O3", "host_structure": "β-phase", "guest": "Zr", "defect": "interstitial Zr", "charge": 4, "unpaired_electrons": 0, "choice_of_charge": "A rough first look in r²SCAN tried the charges +4, +3 and +2. This one was taken as the lowest of those over part of the gap. It needn't be the stable one at a given Fermi level.", "definition": "The highest point of the lowest path that was found on which the guest can travel without end in at least one direction, counted from the defect's lowest form (a form is a relaxed local minimum), at a fixed charge and spin. As for diffusion in equilibrium, the path needn't pass through that form, though a guest that starts there has to get out of it first. The guest may take a host atom's site while that atom stays beside it (within 3.3 Å for the lowest form, unless the path has a lower one, and about 4.5 Å on the way, or 0.3 Å more in the larger cell). It leaves out the energy to form the defect, and any trapping at others.", "method": "Plane-wave PAW DFT in our DFT code, on the host's r²SCAN lattice, with the supercell fixed and all atoms free. Forms were relaxed from many starts and joined by climbing-image elastic bands, in r²SCAN at 420 eV, in 90 sites with one mean-value k-point. The search then went on from its low forms and hops in 240 sites with one mean-value k-point. In all it took 276 relaxations and 248 bands in r²SCAN. r²SCAN's barrier is from single points on the deciding structures, at 520 eV with 2×2×2 k-points. HSE06's adds to each of those the change from r²SCAN to HSE06 in the 90-site cell, where both relaxed the forms and the bands. HSE06 had no search of its own. The barrier has no spin polarisation. Single points at 420 eV, with the searches' k-points, then tested the lowest form and the highest saddle against r²SCAN's triplet and, if that lay under 2.5 eV above, against a start with opposite spins. Warnings about magnetism can come from those. A charged cell has a uniform background, and no correction, which would nearly cancel in a barrier. There is no zero-point, thermal, spin–orbit or added dispersion term.", "known_errors": "Against measured barriers of interstitials, r²SCAN missed 13 in covalent semiconductors, mostly silicon, by 0.11 eV on average (at worst 0.75 too low); 5 of H, Li and He in TiO₂, SnO₂ and In₂O₃ by 0.42 eV on average (at worst 1.15 too low); and 10 loosely measured ones, most in nitrides, by 0.43 eV on average (at worst 1.15 too low). HSE06 did about as well. None was of a halogen or in HfO₂, ZrO₂ or Al₂O₃, and a measured barrier can include trapping or be along a harder direction. The search can miss a lower form or path. A second one, with other random starts and twice the effort, moved 3 of 97 barriers by over 0.1 eV. VASP, on the same structures, came within 0.02 eV of 18 r²SCAN barriers of closed-shell defects in hosts with a gap, on average, and 0.11 at worst.", "doubts": ["Some of these results are doubtful; see the notes after them."], "migration_barrier_eV": {"r2SCAN": 1.42, "HSE06": 1.42}, "r2SCAN_barrier_is_for_travel": "along [0 1 0]", "directions": {"about": "These are r²SCAN's as relaxed, and those by extent count from form A. Directions and planes are in the conventional cell, and stand for their equivalents, which together may span more dimensions than one path does. All but the lowest had a lighter search, and so are upper bounds.", "r2SCAN_barriers_by_extent_of_travel_eV": {"along [0 1 0]": 1.42, "within the (1 0 0) plane": 2.01, "in all three dimensions": 2.35}, "if_it_never_rests_on_a_host_site": {"r2SCAN_barrier_eV": 1.09, "from_a_form_whose_r2SCAN_energy_is_eV": 0.32, "which_is": "Zr 0.8 Å from a site of Ga, with a displaced Ga atom 2.7 Å from it. Nearest to the guest are 3 O at 1.95 to 2.01 Å and 4 O at 2.29 to 2.37 Å."}}, "path": {"about": "Structures and energies here are r²SCAN's as relaxed, before the final single points, and energies count from form A. A letter stands for all of a form's copies by symmetry, and a hop may be taken either way. Up to five of the lowest forms are listed, with those on the path. Other atoms than those named may lie well off their sites.", "forms": {"A": {"r2SCAN_energy_eV": 0.0, "is": "Zr 0.3 Å from a site of Ga, with a displaced Ga atom 3.0 Å from it. Nearest to the guest are 6 O at 2.01 to 2.26 Å."}, "B": {"r2SCAN_energy_eV": 0.19, "is": "Zr on a site of Ga, with a displaced Ga atom 3.1 Å from it. Nearest to the guest are 6 O at 1.99 to 2.24 Å."}, "C": {"r2SCAN_energy_eV": 0.19, "is": "Zr 0.3 Å from a site of Ga, with a displaced Ga atom 3.0 Å from it. Nearest to the guest are 6 O at 1.99 to 2.25 Å."}, "D": {"r2SCAN_energy_eV": 0.24, "is": "Zr on a site of Ga, with a displaced Ga atom 3.0 Å from it. Nearest to the guest are 6 O at 2.03 to 2.17 Å."}, "E": {"r2SCAN_energy_eV": 0.32, "is": "Zr 0.8 Å from a site of Ga, with a displaced Ga atom 2.7 Å from it. Nearest to the guest are 3 O at 1.95 to 2.01 Å and 4 O at 2.29 to 2.37 Å."}, "F": {"r2SCAN_energy_eV": 0.92, "is": "Zr between the sites, with a displaced Ga atom 3.0 Å from it. Nearest to the guest are 4 O at 1.93 to 2.10 Å and 2 O at 2.32 to 2.38 Å."}, "G": {"r2SCAN_energy_eV": 0.93, "is": "Zr between the sites. Nearest to the guest are 4 O at 1.94 to 2.11 Å and 2 O at 2.35 Å."}, "H": {"r2SCAN_energy_eV": 1.01, "is": "Zr between the sites, with a displaced Ga atom 2.9 Å from it. Nearest to the guest are 1 O at 1.86 Å and 4 O at 2.07 to 2.16 Å."}, "I": {"r2SCAN_energy_eV": 1.07, "is": "Zr between the sites, with a displaced Ga atom 2.9 Å from it. Nearest to the guest are 1 O at 1.86 Å and 4 O at 2.08 to 2.19 Å."}, "J": {"r2SCAN_energy_eV": 1.18, "is": "Zr between the sites, with a displaced Ga atom 2.8 Å from it. Nearest to the guest are 5 O at 1.87 to 2.23 Å."}}, "hops": [{"hop": 1, "between": ["G", "F"], "largest_moves": "Ga by 1.0 Å", "r2SCAN_energies_along_it_eV": [0.93, 0.99, 1.1, 0.99, 0.92]}, {"hop": 2, "between": ["F", "I"], "largest_moves": "Ga by 1.2 Å and Zr by 0.7 Å", "r2SCAN_energies_along_it_eV": [0.92, 1.09, 1.39, 1.15, 1.07]}, {"hop": 3, "between": ["H", "I"], "largest_moves": "Zr by 1.6 Å", "r2SCAN_energies_along_it_eV": [1.01, 1.22, 1.42, 1.23, 1.07], "is_the_highest": true}, {"hop": 4, "between": ["J", "H"], "largest_moves": "Ga by 0.9 Å", "r2SCAN_energies_along_it_eV": [1.18, 1.26, 1.17, 1.04, 1.01]}, {"hop": 5, "between": ["I", "J"], "largest_moves": "Ga by 0.9 Å", "r2SCAN_energies_along_it_eV": [1.07, 1.13, 1.28, 1.22, 1.18]}], "a_sequence_of_hops_that_repeats": [1, 1, 2, 3, 4, 5, 2], "at_the_highest_saddle": "Nearest to the guest are 1 O at 1.86 Å and 5 O at 2.09 to 2.24 Å.", "r2SCAN_top_of_the_lowest_path_found_that_passes_through_A_as_relaxed_eV": 1.78, "in_HSE06": "Its value is from another path than this one, which comes close in r²SCAN."}, "r2SCAN_as_relaxed_by_sites_in_the_supercell_eV": {"90": 1.21, "240": 1.42, "90, for the larger cell's form and saddle": 1.21}, "structures": {"about": "The cells are the host's r²SCAN ones. The atoms are those within 4.5 Å of the guest, in Å from it, as r²SCAN relaxed them. The saddle needn't lie beside the lowest form.", "space_group": "C2/m (12)", "conventional_cell_ang": [[12.255, 0.0, 0.0], [0.0, 3.039, 0.0], [-1.386, 0.0, 5.64]], "supercell_ang": [[13.641, 0.0, -5.64], [-2.772, 9.117, 11.281], [-2.772, -9.117, 11.281]], "lowest_form": ["Zr 0.00 0.00 0.00", "O -0.27 -1.71 1.02", "O -0.36 1.67 1.06", "O 2.06 0.06 0.00", "O -1.86 -0.01 -0.95", "O 0.31 1.56 -1.51", "O 0.26 -1.52 -1.66", "Ga 2.21 1.57 -1.19", "O 1.20 -0.01 2.85", "Ga 0.13 -3.13 -0.28", "Ga 0.03 3.14 -0.22", "Ga 0.28 1.58 2.79", "Ga -3.20 -0.01 0.35", "Ga 0.26 -1.60 2.80", "Ga -1.53 1.55 -2.42", "Ga -1.61 -1.54 -2.39", "O -2.62 -0.01 2.10", "Ga 3.02 -1.48 0.35", "O 1.96 3.00 0.01", "O 2.03 -3.00 0.06", "O -1.76 -3.04 -0.95", "Ga 1.56 -1.43 -2.98", "O -1.78 3.06 -0.97", "O 2.60 0.14 -2.63", "O -1.24 0.00 -3.52", "O 3.49 -1.48 2.11", "O 3.41 1.53 2.21", "Ga -3.11 -3.04 0.34", "Ga -3.10 3.07 0.35", "O -4.10 1.55 0.08", "O -4.14 -1.54 0.07", "O -1.10 1.53 4.01", "O -1.10 -1.55 4.01", "O 1.27 -3.09 2.98", "O 1.24 3.10 2.98"], "highest_saddle": ["Zr 0.00 0.00 0.00", "O 0.49 -0.02 -1.79", "O -0.41 0.05 2.05", "O 1.56 -1.33 0.67", "O 1.63 1.31 0.71", "O -1.75 -1.35 -0.13", "O -1.78 1.34 -0.12", "Ga 1.56 -0.09 2.24", "Ga -2.64 -0.02 1.19", "Ga 0.86 3.00 0.40", "Ga 0.83 -3.05 0.39", "O 0.43 2.95 -1.39", "Ga 0.84 1.57 -2.79", "Ga 0.83 -1.62 -2.78", "O 0.42 -3.01 -1.41", "Ga -2.44 1.50 -1.96", "Ga -2.42 -1.54 -1.96", "O -0.47 2.97 1.75", "O -0.50 -3.04 1.72", "Ga -0.82 1.50 3.29", "Ga -0.71 -1.56 3.30", "O -1.12 1.52 -3.27", "O -1.12 -1.56 -3.28", "O 2.68 1.50 -2.24", "O 2.67 -1.56 -2.25", "O -2.56 -1.51 2.43", "O -2.60 1.49 2.44", "O 1.22 -1.49 3.43", "Ga -2.34 3.06 1.05", "Ga -2.34 -3.11 1.07", "O -3.44 -0.02 -2.15", "O 4.07 -0.04 -0.16", "O 1.59 1.35 3.53", "Ga 3.63 -0.03 -1.96", "Ga 3.78 1.50 0.94", "O 3.50 -0.03 2.34", "O 0.94 -0.03 -4.13", "Ga 3.87 -1.58 0.94", "O -4.36 -0.02 0.62"]}, "notes_on_the_results": {"doubts": ["In r²SCAN a form with the displaced host atom further from the guest, or the host further rearranged, lies up to 0.2 eV below the lowest compact form. It isn't the zero here, so the barrier may be too low by that much, or the defect may break up before it travels."]}, "warnings_in_any_run_including_those_set_aside": {"cutoff_below_recommended": "The cutoff of 420 eV is below the recommended 500 eV.", "changed_orbitals": "An atom's p, d or f electrons moved to other orbitals or atoms between two SCF runs.", "lost_moment": "An atom or the cell lost its initial magnetic moment.", "neb_end_point": "The first end point has a residual force of 0.0798 eV/Å, so the barrier from this end point is underestimated.", "barrier_in_doubt": "The path is highest at an end point, so it has no barrier, to the accuracy of force_tolerance."}, "run_times": ["a first look at one charge, with several r²SCAN relaxations side by side, in our DFT code (91 atoms): 432 s on 16 vCPUs (AMD EPYC).", "a stretch of the search, which is many r²SCAN relaxations and elastic bands, in our DFT code, 7 runs (91 to 241 atoms): 3,844 to 6,426 s each on 16 vCPUs (AMD EPYC).", "r²SCAN single point, in our DFT code, 2 runs (91 atoms): 20 to 21 s each on 16 vCPUs (AMD EPYC).", "r²SCAN single point, at the higher cutoff and on the finer mesh, in our DFT code, 9 runs (241 atoms): 217 to 339 s each on 16 vCPUs (AMD EPYC, Intel Xeon).", "relaxations in r²SCAN and then in HSE06, in our DFT code, 2 runs (91 atoms): 67 to 72 s each on 16 vCPUs (AMD EPYC).", "elastic bands in r²SCAN and then in HSE06, with their ends' relaxations, in our DFT code, 7 runs (91 atoms): 284 to 573 s each on 16 vCPUs (AMD EPYC).", "HSE06 single point, in our DFT code (91 atoms): 57 s on 16 vCPUs (AMD EPYC).", "r²SCAN single points that test a closed shell against spin-polarised states, in our DFT code, 3 runs (91 to 241 atoms): 46 to 253 s each on 16 vCPUs (AMD EPYC)."]}